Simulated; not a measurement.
{"formula": "Rh4PdB2", "space_group": "Ima2", "property": "Bader charges", "method": {"name": "r²SCAN, with Bader's analysis of the density", "program": "our DFT code", "known_error": "In our tests on over 100 crystals, our DFT code's and VASP's mean charges of an element differed by 0.01 e in the median, and by about 0.3 e at most, in perchlorates, where our DFT code's match a calculation with all the electrons."}, "notes": ["Sites are numbered by element in the order of the structure's list, and are given only where an element's atoms differ by 0.05 e or more.", "A Bader charge is not an oxidation state: in a salt it's usually smaller, and in an alloy it also counts how the atoms share the space.", "Our own script averages the atoms' charges, and gives any maximum of the density on a bond between two like atoms of a non-metal or metalloid to those atoms.", "Electrons between the atoms, as in an electride, count as an atom's unless the density has a maximum there."], "caution": "The crystal's structure or ground state is in some doubt; see the notes after the results.", "values": {"mean_charges_e": {"Rh": -0.1, "Pd": -0.13, "B": 0.27}, "charges_of_unlike_sites_e": {"Rh1": -0.14, "Rh2": -0.09, "Rh3": -0.09}, "mean_basin_volumes_Å3": {"Rh": 14.5, "Pd": 15.0, "B": 6.0}}, "structure": {"cell": {"a": 5.631, "b": 12.555, "c": 4.817}, "sites": [["Rh", "4b", 0.25, 0.003, 0], ["Rh", "4b", 0.25, 0.6075, 0.0005], ["Rh", "8c", 0.013, 0.1871, 0.0043], ["Pd", "4b", 0.25, 0.1139, 0.5121], ["B", "4a", 0, 0, 0.3208], ["B", "4b", 0.25, 0.7488, 0.2553]], "relaxed_in": "r²SCAN", "starting_structure": "a calculated one from the Alexandria database"}, "ground_state": {"method": "r²SCAN", "program": "our DFT code", "energy_above_hull_meV_per_atom": 99, "magnetic_order": "ferromagnetic", "kind_of_order_is_decided_in_this_method": false}, "notes_on_the_results": {"notes": ["The remaining notes are on the crystal's structure and ground state.", "The magnetic order is undecided, since the lowest states are too close to rank with confidence. DFT often gives a metal weak moments that the real one lacks, so this one's may not be real."]}, "run_times": {"this_property": ["Our DFT code, r²SCAN single point with Bader charges (14 atoms, 480 k-points, spin-polarised): 2.1 min on 16 vCPUs (Intel Xeon)."]}}